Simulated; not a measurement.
{"title": "H• breaking the C–C dimer bond of (*C)₂(*CF)CF, on diamond(100)-(2×1), with one F on each dimer atom", "sort": "a radical's attack on a dimer bond", "process": "chemical etching, by neutral molecules or atoms in a vacuum, with no ions, light or solvent", "equation": "(*C)₂(*CF)CF + H(g) → (*C)₂CHF + *CF•", "notation": "A star marks an atom that is bound to the rest of the solid, a dot a dangling bond, and (g) one molecule or atom in the gas.", "surface": "diamond(100)-(2×1), with one F on each dimer atom. It was made from the H-ended face, with F in place of each H.", "molecules": ["H, hydrogen atom"], "series": [{"series": "A radical breaks one of a surface atom's bonds (the surface: diamond(100)-(2×1), with one F on each dimer atom; the site: 1; the bond: to *CF (a dimer bond); the atom's end groups: F; the atom's bonds to the solid: 3; the atom that the radical attacks: the reacting one)", "what_changes": "the etchant", "here": "H"}, {"series": "A radical breaks one of a surface atom's bonds (the etchant: H; the surface: diamond(100)-(2×1), with one F on each dimer atom; the site: 1; the atom's end groups: F; the atom's bonds to the solid: 3; the atom that the radical attacks: the reacting one; the kind of bond: one to the solid)", "what_changes": "the bond", "here": "to *CF (a dimer bond)"}, {"series": "A radical breaks one of a surface atom's bonds (the etchant: H; the atom's end groups: F; the atom's bonds to the solid: 3; the atom that the radical attacks: the reacting one; the kind of bond: one to the solid)", "what_changes": "the surface and its site, and where an atom has unlike bonds the one that breaks", "here": "diamond(100)-(2×1), with one F on each dimer atom; site 1; (*C)₂(*CF)CF; bond to *CF (a dimer bond)"}, {"series": "A radical breaks one of a surface atom's bonds (the etchant: H; the surface: diamond(100)-(2×1), with one F on each dimer atom; the site: 1; the atom's end groups at first: F; the atom that the radical attacks: the reacting one; the kind of bond: one to the solid; the earlier steps' gas: F₂)", "what_changes": "the number of earlier steps on that atom, and where an atom has unlike bonds the one that breaks", "here": "0, (*C)₂(*CF)CF, bond to *CF (a dimer bond)"}], "method": {"slab": "The slab was cut from the bulk crystal, with 8 atomic layers and a back of H-ended dimers. The lowest 3 layers and their H are held. For this record DFT relaxed all but the 64 held atoms of the slab's 160 (C₁₂₈H₁₆F₁₆), in a periodic cell of 10.06 by 10.06 Å at 90° (1.01 nm²) that is 22.5 Å high.", "dft": "Plane-wave PAW DFT, with a cutoff of 570 eV (around which the plane waves fade out), a 2×2 mesh of k-points shifted from Γ by 0.5 and 0.5 of a step, Gaussian smearing of 0.01 eV and a dipole correction. Each gas is one molecule in a box, at the same cutoff. Structures were converged on r²SCAN+rVV10's own forces, to 0.03 eV/Å unless a doubt says otherwise, by our optimiser, in which a learned potential only chooses the next point. Each energy is then a single point with a search for lower electronic states, magnetic ones included. The values in HSE06-D3(BJ), rev-vdW-DF2, RPBE and ωB97M-V are such single points on r²SCAN+rVV10's structures, and not those methods' own minima or saddles. RPBE has no dispersion term, so can put a state that dispersion binds, as it does a large adsorbed molecule, far too high.", "search": "Paths were searched with the potential PET-MAD (PET-MAD-S 1.6, learned from r²SCAN without spin), with D3(BJ) added. From 1 choice of reacting atoms it relaxed 80 poses with the bonds half made, tried to climb from 0 of them to saddles, and drove the bonds from 26 other starts, and found 0 paths. The lowest paths, if any, were then tried in DFT. Each saddle has a negative curvature in DFT, and was followed down on both sides. A lower path, or another reaction altogether, may exist. Any barrier between the gas and the path's start wasn't searched for in DFT. Beside those counts, a second search from 20 new starts, with another learned potential, offered DFT one further path. Paths that begin after some other reaction were refused. The lowest product was also sought by a second search, from new starts. Products with no other broken bond were also sought from every side of the bond. Those searches gave DFT a path over a saddle, with its top at +2.02 eV from the reactants apart in r²SCAN+rVV10. In a further try DFT led the etchant to the bond along 1 open line, which PET-MAD had helped to choose. On a line, one of the etchant's atoms was held near points 0.2 Å apart while the rest relaxed roughly, and was then let go. Saddles were sought freely from the humps of any line that ended as asked. Of 1 start, 1 gave the step's new bonds with no other change, and none took the etchant to another atom or bond. The path that is given came from that try.", "clusters": "A value “on a cluster” is the slab's in ωB97M-V, plus the named method's less ωB97M-V's on C9H13F2, which is cut from each structure around the reacting atoms, with H on its 12 cut bonds. A gas is its own cluster. Those runs are the DFT code's, all-electron and scalar-relativistic, with the functionals in x2c-TZVPPall with added diffuse functions, and with no counterpoise correction. CCSD(T) is on restricted Hartree–Fock orbitals, with a frozen core and frozen natural orbitals, in x2c-TZVPPall, and MP2 adds the step to x2c-QZVPPall with diffuse functions, without extrapolating. Whatever the cluster leaves out, such as most of a molecule's binding by dispersion, stays the hybrid's. As a test of the cut, the change from r²SCAN+rVV10 to ωB97M-V in the barrier differs by 0.00 eV between cluster and slab, or 0% of that value.", "zero_point_terms": "They are harmonic, from the vibrations of 9 atoms at and around the reacting bonds, with all the others held.", "warnings": "The optimiser's points go through the program's interface for dynamics, which can warn of a trajectory's energy whenever the search jumps to an unrelated structure. A real change of electronic state at a given structure shows against its single point, and is then listed as a doubt."}, "known_errors": ["For five abstractions of H from silanes and germane by H or Br atoms in the gas, whose measured activation energies are 0.03 to 0.22 eV, r²SCAN+rVV10 and HSE06-D3(BJ) gave no barrier, and CCSD(T) on r²SCAN+rVV10's paths was 67% too low, so all missed our mark. The highest step of one atom's removal didn't predict the measured activation energies of eight whole etches of Si and SiO₂, and missed our mark. Three of those, all by halogens or their atoms, had a stage for which no path to a stable product was found, and the other five were off by 0.8 eV on average (about 80%).", "In a random 44 steps with a whole barrier, a harder search from another seed moved that by a mean 0.04 eV (3%), and lowered no highest saddle by over 0.05 eV, but in two it found only a barrier 0.3 or 0.5 eV (5 or 48%) higher. Of eight with a partial or stray path, it lowered one by 1.05 eV (75% of those barriers' mean). Of 11 with no barrier, it gave a saddle in one. ", "Energies are electronic ones, extrapolated to no smearing, with no zero-point, thermal or entropy terms and no spin–orbit coupling. They hold for this slab and coverage, and the slab's size wasn't varied for this case.", "A radical's barrier depends on the side from which it comes, and even a harder search can miss the best side. "], "doubts": ["Semilocal DFT spreads an unpaired electron too widely, which usually lowers a radical's barriers, and can remove them.", "Some of these results are doubtful; see the notes after them."], "reacting_bonds": {"mechanism_searched": "The radical binds to the reacting C atom, and the bond parts. An attack on the bond's other atom is another step.", "site_and_mechanism": "directly", "bonds_to_form": ["C113–H161"], "bonds_to_break": ["C113–C116"]}, "outcome": "One saddle was found on the path. A free etchant may well be drawn to another atom first.", "values": [{"quantity": "barrier", "definition": "The energy of the saddle less that of the adsorbed complex. The path itself starts 1.02 eV above the latter, and no barrier between those two was calculated.", "eV": {"r²SCAN+rVV10": 1.76, "CCSD(T) on a cluster": 2.1, "HSE06-D3(BJ)": 1.98, "rev-vdW-DF2": 1.62, "RPBE": 1.93, "ωB97M-V": 2.08}, "agreement": "The slab's 4 methods with dispersion span 0.46 eV, or 26% of r²SCAN+rVV10's value.", "zero_point_term_to_add_eV": {"r²SCAN+rVV10": 0.05}}, {"quantity": "saddle's energy from the gas", "definition": "The energy of the saddle less that of the reactants apart. It's negative where the saddle lies below the gas's level.", "eV": {"r²SCAN+rVV10": 1.71, "CCSD(T) on a cluster": 2.09, "HSE06-D3(BJ)": 1.97, "rev-vdW-DF2": 1.58, "RPBE": 1.96, "ωB97M-V": 2.09}, "agreement": "The slab's 4 methods with dispersion agree on the sign, and span 0.51 eV, or 30% of r²SCAN+rVV10's value. RPBE, without dispersion, has the same sign as r²SCAN+rVV10.", "zero_point_term_to_add_eV": {"r²SCAN+rVV10": 0.08}}, {"quantity": "reverse barrier", "definition": "The energy of the saddle less that of the path's end.", "eV": {"r²SCAN+rVV10": 1.96, "CCSD(T) on a cluster": 2.07, "HSE06-D3(BJ)": 1.97, "rev-vdW-DF2": 1.7, "RPBE": 1.66, "ωB97M-V": 2.1}, "agreement": "The slab's 4 methods with dispersion span 0.40 eV, or 20% of r²SCAN+rVV10's value.", "zero_point_term_to_add_eV": {"r²SCAN+rVV10": -0.25}}, {"quantity": "largest rise", "definition": "Each method's own largest rise from one state to a later one, between the reactants and the products, among the states that it calculated. In r²SCAN+rVV10 it's from the adsorbed complex to the saddle.", "eV": {"r²SCAN+rVV10": 1.76, "CCSD(T) on a cluster": 2.1, "HSE06-D3(BJ)": 1.98, "rev-vdW-DF2": 1.62, "RPBE": 1.96, "ωB97M-V": 2.09}, "agreement": "The slab's 4 methods with dispersion span 0.47 eV, or 27% of r²SCAN+rVV10's value.", "zero_point_term_to_add_eV": {"r²SCAN+rVV10": 0.05}}, {"quantity": "adsorption energy", "definition": "The energy of the adsorbed complex less that of the reactants apart. It's negative where the gas binds, before it reacts. Only places near the reacting sites were searched.", "eV": {"r²SCAN+rVV10": -0.04, "CCSD(T) on a cluster": -0.01, "HSE06-D3(BJ)": -0.02, "rev-vdW-DF2": -0.04, "RPBE": 0.03, "ωB97M-V": 0.01}, "agreement": "The slab's 4 methods with dispersion lie on both sides of zero, and span 0.05 eV.", "zero_point_term_to_add_eV": {"r²SCAN+rVV10": 0.02}}, {"quantity": "reaction energy", "definition": "The energy of the path's end less that of the reactants apart. It's negative where the step releases energy. The product is the minimum in which this path ends, and may not be the lowest.", "eV": {"r²SCAN+rVV10": -0.24, "CCSD(T) on a cluster": 0.02, "HSE06-D3(BJ)": 0.0, "rev-vdW-DF2": -0.11, "RPBE": 0.3, "ωB97M-V": -0.01}, "agreement": "The slab's 4 methods with dispersion span 0.24 eV, or 100% of r²SCAN+rVV10's value. RPBE, without dispersion, has the opposite sign to r²SCAN+rVV10.", "zero_point_term_to_add_eV": {"r²SCAN+rVV10": 0.33}}], "rate_constants": {"about": "log₁₀ of rates in s⁻¹ over one saddle at one site, by harmonic transition-state theory. Each takes its method's energies, and r²SCAN+rVV10's quantum vibrations of the atoms that the zero-point terms cover, with those under 50 cm⁻¹ raised to that. The spread is that of the methods with dispersion. It isn't the whole error, since tunnelling, other paths, anharmonic motion and the other atoms' entropy are left out. None is given where a barrier is too low for the theory, or from a molecule that the method binds by under 3kT. They haven't been checked against measurements, and aren't rates of growth or etching.", "tables": [{"of": "From the gas over the saddle. It's for a free site and an ideal gas at 1 Torr, and holds while adsorbed molecules mostly desorb again. None is given where they would mostly fill the site.", "rates": [{"celsius": 25, "log10_per_second": {"r²SCAN+rVV10": -24.9, "CCSD(T) on a cluster": -31.2, "HSE06-D3(BJ)": -29.1, "rev-vdW-DF2": -22.6, "RPBE": -29.0, "ωB97M-V": -31.2}, "spread_in_decades": 8.6}, {"celsius": 250, "log10_per_second": {"r²SCAN+rVV10": -12.1, "CCSD(T) on a cluster": -15.6, "HSE06-D3(BJ)": -14.5, "rev-vdW-DF2": -10.8, "RPBE": -14.4, "ωB97M-V": -15.7}, "spread_in_decades": 4.9}, {"celsius": 600, "log10_per_second": {"r²SCAN+rVV10": -5.2, "CCSD(T) on a cluster": -7.4, "HSE06-D3(BJ)": -6.7, "rev-vdW-DF2": -4.5, "RPBE": -6.7, "ωB97M-V": -7.4}, "spread_in_decades": 2.9}]}, {"of": "Backwards from the path's end over the saddle.", "rates": [{"celsius": 25, "log10_per_second": {"r²SCAN+rVV10": -16.1, "CCSD(T) on a cluster": -17.9, "HSE06-D3(BJ)": -16.2, "rev-vdW-DF2": -11.7, "RPBE": -11.1, "ωB97M-V": -18.5}, "spread_in_decades": 6.8}, {"celsius": 250, "log10_per_second": {"r²SCAN+rVV10": -3.4, "CCSD(T) on a cluster": -4.5, "HSE06-D3(BJ)": -3.5, "rev-vdW-DF2": -0.9, "RPBE": -0.6, "ωB97M-V": -4.8}, "spread_in_decades": 3.9}, {"celsius": 600, "log10_per_second": {"r²SCAN+rVV10": 3.4, "CCSD(T) on a cluster": 2.8, "HSE06-D3(BJ)": 3.4, "rev-vdW-DF2": 4.9, "RPBE": 5.1, "ωB97M-V": 2.6}, "spread_in_decades": 2.3}]}]}, "notes": ["A separate search over sites and conformers found no product of this equation alone that lies more than 0.05 eV below this path's."], "states": {"about": "All of these are r²SCAN+rVV10's, unless a key names another method. An atom's number is its place in the cell, and a bonded neighbour is any atom within about 1.3 times the sum of the covalent radii, which at a saddle can be a mere contact. Energies count from the surface before the step, with any arriving gas far away. An imaginary wavenumber is from DFT's curvature along a direction that the optimiser's model gave, so its size is a lower limit. Stiff vibrations are the harmonic ones above 1300 cm⁻¹, of the atoms around the reacting bonds alone. Atoms' moments are Hirshfeld's. A slab's gap and edges are those of the whole thin slab at its k-points, surface states and underside included, so they aren't the material's own. Those points omit Γ, so they can overstate even the slab's gap, and serve only to compare states. The dipole is the whole cell's, and is positive where its positive end is on top.", "in_order": [{"state": "the surface before the step", "is": "a minimum", "lengths_Å": {"C113–C116": 1.62}, "bonded_neighbours_Å": {"C113": "F145 1.35, C102 1.54, C98 1.54, C116 1.62", "C116": "F148 1.35, C101 1.54, C97 1.54, C113 1.62"}, "bader_charges_e": {"C113": 0.66, "C116": 0.65}, "gap_eV": {"r²SCAN+rVV10": 4.16, "HSE06-D3(BJ)": 4.56}, "band_edges_from_the_vacuum_eV": {"r²SCAN+rVV10": {"highest_filled": -8.59, "lowest_empty": -4.43}, "HSE06-D3(BJ)": {"highest_filled": -9.35, "lowest_empty": -4.79}}, "dipole_e_Å": -2.33}, {"state": "the arriving gas", "is": "an atom of H", "bonded_neighbours_Å": {"H161": "none"}, "bader_charges_e": {"H161": 0.0}, "moments_muB": {"molecule": 1.0, "H161": 1.0}}, {"state": "the adsorbed complex", "is": "a minimum off the path, the lowest that was found with the gas whole, which may lie at another site", "energy_eV": -0.04, "lengths_Å": {"H161–F145": 2.91, "H161–F149": 2.93}, "bonded_neighbours_Å": {"F145": "C113 1.35", "F149": "C117 1.35", "H161": "none"}, "bader_charges_e": {"F145": -0.65, "F149": -0.65, "H161": 0.01}, "moments_muB": {"cell": 1.0, "H161": 0.96}, "gap_eV": {"r²SCAN+rVV10": 3.51, "HSE06-D3(BJ)": 3.83}, "dipole_e_Å": -2.33}, {"state": "the path's start", "is": "a minimum", "energy_eV": 0.97, "lengths_Å": {"C113–H161": 2.4, "C113–C116": 1.61}}, {"state": "the saddle", "is": "a saddle", "energy_eV": 1.71, "lengths_Å": {"C113–H161": 1.42, "C113–C116": 1.72}, "angles_deg": {"C116–C113–H161": 167}, "imaginary_wavenumber_per_cm": 681, "stiff_vibrations_per_cm": [1347], "bonded_neighbours_Å": {"C113": "F145 1.46, C98 1.55, C102 1.55, C116 1.72", "C116": "F148 1.34, C97 1.52, C101 1.52, C113 1.72", "H161": "none"}, "bader_charges_e": {"C113": 0.41, "C116": 0.64, "H161": 0.13}, "moments_muB": {"cell": 1.0, "H161": 0.32, "F145": 0.16}, "gap_eV": {"r²SCAN+rVV10": 2.15, "HSE06-D3(BJ)": 2.76}, "dipole_e_Å": -2.33}, {"state": "the path's end", "is": "a minimum", "energy_eV": -0.24, "lengths_Å": {"C113–H161": 1.06, "C113–C116": 2.59}, "stiff_vibrations_per_cm": [1302, 1308, 1380, 1480, 3432], "bonded_neighbours_Å": {"C113": "H161 1.06, F145 1.38, C102 1.54, C98 1.54", "C116": "F148 1.32, C101 1.48, C97 1.48", "H161": "C113 1.06"}, "bader_charges_e": {"C113": 0.59, "C116": 0.62, "H161": 0.09}, "moments_muB": {"cell": 1.0, "C116": 0.54, "F148": 0.13}, "gap_eV": {"r²SCAN+rVV10": 2.28, "HSE06-D3(BJ)": 2.62}, "dipole_e_Å": -2.27}]}, "structures": {"about": "Positions in Å of the reacting groups and the atoms that hold them, with the vacuum along +z. The minima and saddles are r²SCAN+rVV10's. The slab is periodic in its plane, so two bonded atoms may be printed a cell apart.", "the path's start": "C97 6.29 6.38 12.28; C98 6.29 8.75 12.34; C101 8.81 6.38 12.28; C102 8.81 8.74 12.32; C113 7.56 8.34 13.13; C116 7.55 6.73 13.09; F145 7.62 8.71 14.43; F148 7.55 6.25 14.34; H161 6.29 10.07 14.20", "the saddle": "C97 6.29 6.39 12.28; C98 6.28 8.74 12.32; C101 8.80 6.39 12.28; C102 8.81 8.74 12.32; C113 7.55 8.42 13.16; C116 7.55 6.70 13.08; F145 7.54 8.47 14.62; F148 7.55 6.16 14.31; H161 7.55 9.78 13.55", "the path's end": "C97 6.29 6.35 12.30; C98 6.29 8.78 12.33; C101 8.80 6.35 12.30; C102 8.80 8.78 12.33; C113 7.55 8.92 13.20; C116 7.55 6.33 13.08; F145 7.55 8.21 14.38; F148 7.55 5.92 14.33; H161 7.55 9.91 13.59"}, "notes_on_the_results": {"doubts": ["The path's start lies 1.02 eV above the adsorbed complex. No path up to it was converged, so a higher saddle may lie there."]}, "run_times": ["r²SCAN+rVV10 relaxation, with the learned potential PET-MAD choosing the steps, 6 runs (160 to 161 atoms): 65 to 1,037 s each on 16 vCPUs (AMD EPYC, Intel Xeon).", "r²SCAN+rVV10 single point, with a search for lower electronic states, 12 runs (160 to 161 atoms): 104 to 526 s each on 16 vCPUs (AMD EPYC, AMD EPYC 9755, Intel Xeon).", "search for the step's paths with the learned potential PET-MAD and D3(BJ) (161 atoms): 4,377 s on 16 vCPUs (AMD EPYC).", "starts for a second search with the learned potential PET-MAD and D3(BJ) (161 atoms): 309 s on 8 vCPUs (AMD EPYC).", "searches for saddles and their ends with a learned potential, and not DFT (161 atoms): 49 s on one shared H100.", "single points on a second search's paths with the learned potential PET-MAD and D3(BJ) (161 atoms): 47 s on 4 vCPUs (Intel Xeon).", "r²SCAN+rVV10 relaxation of a molecule in the DFT code, with the learned potential PET-MAD choosing the steps (1 atoms): 28 s on 8 vCPUs (AMD EPYC).", "r²SCAN+rVV10 single point of a molecule in the DFT code, with a search for lower electronic states (1 atoms): 33 s on 8 vCPUs (AMD EPYC).", "r²SCAN+rVV10 search for saddles and their ends in the DFT code, with the learned potential PET-MAD choosing the steps (161 atoms): 2,637 s on 16 vCPUs (Intel Xeon).", "search for the lowest product with the learned potential PET-MAD and D3(BJ) (161 atoms): 318 s on 16 vCPUs (AMD EPYC).", "first guesses at the step's saddles with the learned potential PET-MAD and D3(BJ) (161 atoms): 292 s on 16 vCPUs (AMD EPYC).", "relaxations with a learned potential, and not DFT (161 atoms): 21 s on one shared H100.", "checks of the proposed structures with the learned potential PET-MAD and D3(BJ) (161 atoms): 31 s on 8 vCPUs (AMD EPYC).", "rev-vdW-DF2 single point of a molecule in the DFT code, with a search for lower electronic states (1 atoms): 14 s on 8 vCPUs (AMD EPYC).", "RPBE single point of a molecule in the DFT code, with a search for lower electronic states (1 atoms): 9 s on 8 vCPUs (AMD EPYC).", "HSE06-D3(BJ) single point of a molecule in the DFT code, with a search for lower electronic states (1 atoms): 10 s on 8 vCPUs (AMD EPYC).", "ωB97M-V single point of a molecule in the DFT code, with a search for lower electronic states (1 atoms): 30 s on 8 vCPUs (AMD EPYC).", "rev-vdW-DF2 single point, with a search for lower electronic states (160 atoms): 97 s on 16 vCPUs (Intel Xeon).", "RPBE single point, with a search for lower electronic states (160 atoms): 75 s on 16 vCPUs (AMD EPYC).", "HSE06-D3(BJ) single point, with a search for lower electronic states (160 atoms): 20 s on one H100.", "ωB97M-V single point, with a search for lower electronic states (160 atoms): 46 s on one H100.", "rev-vdW-DF2 single points on 3 structures in the DFT code, with a search for lower electronic states, 2 runs (161 atoms): 446 to 612 s each on 16 vCPUs (Intel Xeon).", "RPBE single points on 3 structures in the DFT code, with a search for lower electronic states, 2 runs (161 atoms): 285 to 502 s each on 16 vCPUs (AMD EPYC, Intel Xeon).", "HSE06-D3(BJ) single points on 3 structures in the DFT code, with a search for lower electronic states, 2 runs (161 atoms): 59 to 70 s each on one H100.", "ωB97M-V single points on 3 structures in the DFT code, with a search for lower electronic states, 2 runs (161 atoms): 143 to 155 s each on one H100.", "r²SCAN+rVV10 force constants by finite differences in the DFT code, 7 runs (160 to 161 atoms): 1,201 to 4,884 s each on 16 vCPUs (AMD EPYC, Intel Xeon).", "r²SCAN+rVV10 force constants by finite differences in the DFT code (1 atoms): 32 s on 8 vCPUs (AMD EPYC).", "search for open lines to the bond with the learned potential PET-MAD and D3(BJ) (161 atoms): 584 s on 16 vCPUs (AMD EPYC).", "r²SCAN+rVV10 search for a direct attack in the DFT code, with the learned potential PET-MAD choosing the steps (161 atoms): 4,821 s on 16 vCPUs (Intel Xeon).", "search for an intact product with the learned potential PET-MAD and D3(BJ) (161 atoms): 602 s on 16 vCPUs (AMD EPYC).", "single points of a molecule or a capped cluster in HSE06-D3(BJ), ωB97M-V, r²SCAN+rVV10, in a triple-zeta basis, in the DFT code, 5 runs (1 to 24 atoms): 4 to 46 s each on 8 vCPUs (AMD EPYC, AMD EPYC 9755, Intel Xeon).", "CCSD(T) of a molecule or a capped cluster in a triple-zeta basis, with MP2 in a quadruple-zeta one, in the DFT code, 4 runs (23 to 24 atoms): 219 to 455 s each on 32 vCPUs (AMD EPYC 9755, Intel Xeon).", "CCSD(T) of a molecule or a capped cluster in a triple-zeta basis, with MP2 in a quadruple-zeta one, in the DFT code (1 atoms): 3 s on 8 vCPUs (AMD EPYC)."]}